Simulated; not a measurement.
{"formula": "Rb2TiP2", "space_group": "Ibam", "property": "lattice thermal conductivity", "of": {"temperature_K": 300}, "method": {"name": "the phonons' Boltzmann equation with three-phonon, four-phonon and isotope scattering, and wave-like tunnelling between branches, on forces from r²SCAN+rVV10", "program": "The DFT code, phono3py 4.13 and FourPhonon 1.3, with our own scripts for the force constants", "known_error": "In our test of r²SCAN near 300 K on 44 crystals that are bonded in three dimensions, it lay typically 13% above single crystals' measured values and 50% above polycrystals', and one in ten was off by a factor of 2."}, "notes": ["The crystal is taken as perfectly ordered, and any mixing of its elements on one kind of site, as in a solid solution, would usually lower the conductivity, and greatly if their masses differ widely.", "The conductivity is a mean over directions, for the perfect lattice as it is at 0 K, whether or not that survives to this temperature.", "The force constants were fitted to the forces in 128 randomly displaced supercells, with Born charges found by perturbation theory with r²SCAN.", "The strongest bonds set the cubic forces' share, which says little of a loosely held atom.", "The carriers' medians are weighted by the heat that each mode carries, and that of the free path needn't be the product of the other two. These medians follow whichever modes still carry the heat, so more scattering can raise them.", "The carriers' speed along a direction is only its part that way, and the figures that name no direction are of the mean.", "Branches are counted from the lowest at each wavevector.", "The phonons' mesh has 990 wavevectors, and a listed mode's share of the heat is that of all its equivalent wavevectors together. The modes nearest Γ also stand for the longer waves that the mesh misses, so their shares, and those of the lowest frequencies, depend on the mesh.", "Tunnelling between branches is in the conductivity, and is left out of the shares of the heat and of the medians.", "Wavevectors q are in the reciprocal axes of the conventional cell. After ≡ comes the shortest equivalent one."], "caution": "Some of these results are doubtful; see the notes after them.", "values": {"conductivity_W_per_m_K": 2.0, "conductivity_by_axis_W_per_m_K": {"a": 1.1, "b": 0.78, "c": 4.1}, "isotopically_pure_conductivity_W_per_m_K": 2.0, "conductivity_in_100_nm_grains_W_per_m_K": 1.7, "conductivity_by_axis_within_one_100_nm_grain_W_per_m_K": {"a": 0.87, "b": 0.62, "c": 3.6}, "frequency_below_which_heat_is_carried_in_100_nm_grains_cm-1": {"50%": 83, "90%": 356}, "percent_of_heat_by_the_lowest_three_branches_in_100_nm_grains": 42, "lattice_thermal_diffusivity_mm2_per_s": 1.6, "isochoric_heat_capacity_MJ_per_m3_K": 1.23, "heat_carriers": {"median_free_path_nm": 9.0, "median_speed_km_per_s": 2.6, "median_lifetime_ps": 3.1, "percent_of_heat_capacity_that_carries_half_the_heat": 3.6}, "heat_carriers_along_the_best_direction": {"median_speed_km_per_s": 3.3, "median_lifetime_ps": 2.2, "percent_of_heat_capacity_that_carries_half_the_heat": 2.9}, "heat_carriers_along_the_worst_direction": {"median_speed_km_per_s": 1.4, "median_lifetime_ps": 6.8, "percent_of_heat_capacity_that_carries_half_the_heat": 0.42}, "frequency_below_which_heat_is_carried_cm-1": {"50%": 56, "90%": 352}, "percent_of_heat_by_frequency_cm-1": {"0 to 50": 48, "50 to 100": 8, "100 to 150": 10, "150 to 200": 7, "200 to 250": 7, "250 to 300": 0, "300 to 350": 8, "350 to 400": 9, "over 400": 2}, "percent_of_heat_by_branch": {"1": 14, "2": 17, "3": 17, "4": 1, "5": 1, "6": 1, "7 to 30": 49}, "modes_that_carry_the_most_heat": [{"branch": 3, "at": "q = (0, 1/5, 1/11)", "equivalent_wavevectors": 4, "frequency_cm-1": 25, "speed_km_per_s": 4.3, "lifetime_ps": 23, "percent_of_heat": 2.0}, {"branch": 3, "at": "q = (1/9, 1/5, 1/11)", "equivalent_wavevectors": 8, "frequency_cm-1": 30, "speed_km_per_s": 3.7, "lifetime_ps": 13, "percent_of_heat": 1.5}, {"branch": 3, "at": "q = (0, 0, 1/11)", "equivalent_wavevectors": 2, "frequency_cm-1": 24, "speed_km_per_s": 4.7, "lifetime_ps": 25, "percent_of_heat": 1.4}, {"branch": 3, "at": "q = (1/9, 0, 1/11)", "equivalent_wavevectors": 4, "frequency_cm-1": 28, "speed_km_per_s": 4.2, "lifetime_ps": 16, "percent_of_heat": 1.3}, {"branch": 3, "at": "q = (1/9, 0, 0)", "equivalent_wavevectors": 2, "frequency_cm-1": 17, "speed_km_per_s": 3.3, "lifetime_ps": 34, "percent_of_heat": 1.1}, {"branch": 3, "at": "q = (0, 1/5, 0)", "equivalent_wavevectors": 2, "frequency_cm-1": 19, "speed_km_per_s": 3.8, "lifetime_ps": 24, "percent_of_heat": 1.0}, {"branch": 2, "at": "q = (0, 2/5, 1/11)", "equivalent_wavevectors": 4, "frequency_cm-1": 24, "speed_km_per_s": 4.2, "lifetime_ps": 14, "percent_of_heat": 0.9}, {"branch": 2, "at": "q = (1/9, 2/5, 1/11)", "equivalent_wavevectors": 8, "frequency_cm-1": 27, "speed_km_per_s": 3.5, "lifetime_ps": 11, "percent_of_heat": 0.9}], "heat_capacity_weighted_anharmonic_linewidth_percent_of_frequency": 3.1, "cubic_forces_at_classical_thermal_displacements_percent_of_harmonic": 20, "four_phonon_percent_of_heat_carrying_phonons_scattering": 12, "tunnelling_percent_of_conductivity": 8}, "structure": {"cell": {"a": 7.28, "b": 13.443, "c": 6.388}, "sites": [["Rb", "8j", 0.1444, 0.3473, 0], ["Ti", "4a", 0, 0, 0.25], ["P", "8j", 0.1722, 0.0937, 0]], "relaxed_in": "r²SCAN+rVV10", "starting_structure": "a calculated one from the Alexandria database"}, "ground_state": {"method": "r²SCAN+rVV10", "program": "dft", "energy_above_hull_meV_per_atom": 0, "magnetic_order": "none"}, "notes_on_the_results": {"notes": ["The conductivity would be 15% higher without four-phonon scattering, and 3% lower in the relaxation-time approximation.", "Our own correction for the longest sound waves, which phono3py's mesh samples poorly, gives 6% of the conductivity.", "The grains' walls are taken to scatter every phonon. The conductivity in grains includes 0.16 W/(m K) of tunnelling, which was calculated again with the walls' scattering added to the modes' widths. The values by axis within one grain include tunnelling.", "Tunnelling isn't calculated again for the mean values without four-phonon scattering and with one isotope of each element, but is held at 0.15 W/(m K).", "By the fitted force constants, the lowest optical mode at Γ is 58 cm⁻¹, moving the atoms mostly along c, with 100% of its kinetic energy on Rb; and the lowest mode of the waves that double the cell, at the zone-boundary point q = (0, 0, 1) ≡ (0, 1, 0), is 13 cm⁻¹, moving the atoms mostly along c, with 56% of its kinetic energy on Rb, 25% on P and 19% on Ti. Under 40 cm⁻¹ the fit can be off by tens of cm⁻¹, and can hide a weak instability. A mode can be low because its atoms are heavy, so these shares needn't show which atom is held most loosely.", "In its harmonic spectrum, by frozen waves, a mode at Γ or on the zone's boundary is too soft, beside the calculation's noise, to be sure of its frequency or that it's real.", "The remaining notes are on the crystal's structure and ground state.", "At its size, the gap in r²SCAN+rVV10 is typically 20 to 40% too narrow, by our tests, and can be under half the real one."]}, "run_times": {"this_property": ["Drawing of randomly displaced supercells: 2 s on 4 vCPUs (Intel Xeon).", "r²SCAN+rVV10 single point, 120 runs: from 6 s (40 atoms, 4 k-points) to 40 s (50 atoms, 2×2×2 k-mesh) on 16 vCPUs, summing to 24 min.", "r²SCAN+rVV10 single point, 12 runs (30 atoms, 6 k-points): 21 to 30 s each on 4 vCPUs (Intel Xeon), summing to 5.2 min.", "r²SCAN DFPT permittivity and Born charges with their ground state (10 atoms, 135 k-points, further k-points of its own for the field's response): 39 s on 16 vCPUs (AMD EPYC).", "phono3py and FourPhonon, phonon Boltzmann transport with three-phonon scattering and randomly sampled four-phonon processes, after a fit of force constants to given forces (10 atoms, 990 three-phonon q-points): 2.9 min on 16 vCPUs (AMD EPYC).", "Together these used 7.6 vCPU-hours."]}}